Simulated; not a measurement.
{"series": "Capture at the levels of B_Si–Mg_Si in 4H-SiC", "what_changes": "the charge", "about": "These values are gathered from the members' own records, and the series may have further members that aren't given here. A pair of members is compared in the methods that have both. The methods disagree on it if two put it in opposite orders, each by more than any stated margin, and it's otherwise too close to tell if one is within that margin. Signs are counted likewise. A percentage is null where the mean size is within the margin. Agreement between methods doesn't show that they're right.", "quantities": [{"quantity": "the level above the valence band, in eV", "methods_and_checks": ["DFT, in supercells of 120 to 224 sites, with the screened hybrid HSE06, r²SCAN with 1/ε∞ of exact exchange (DD-r²SCAN), the middle-range hybrid HISS and plain r²SCAN. Each has its own band edges and its own curves, along the line between the two charges' minima. A small v is a vacancy. HSE06's levels passed their lab check, missing 55 measured ones, mostly in Si, Ge and GaN, by 0.13 eV on average (10% of the gap), while HISS's and r²SCAN's failed it. HSE06's differences within a host missed by 0.14 eV, nearly their own mean size, its only three in oxides were about 0.4 eV too shallow, and no gate oxide or silicon nitride was checked."], "members": [{"member": "(+1/0)", "note": "It lies on the quasi-cubic site of Si and the quasi-cubic site of Si. Its own record has further notes. It's outside the gap in r²SCAN.", "HSE06": 0.32, "HISS": 0.49}, {"member": "(0/-1)", "note": "It lies on the quasi-cubic site of Si and the quasi-cubic site of Si. Its own record has further notes.", "HSE06": 0.69, "DD-r²SCAN": 0.81, "HISS": 0.88, "r²SCAN": 0.41}, {"member": "(-1/-2)", "note": "It lies on the quasi-cubic site of Si and the quasi-cubic site of Si. Its own record has further notes.", "HSE06": 1.05, "DD-r²SCAN": 1.2, "HISS": 1.3, "r²SCAN": 0.78}, {"member": "(-2/-3)", "note": "It lies on the quasi-cubic site of Si and the quasi-cubic site of Si. Its own record has further notes.", "HSE06": 2.13, "DD-r²SCAN": 2.3, "HISS": 2.47, "r²SCAN": 1.79}], "agreement": {"margin": 0.03, "all methods": {"on_each_member's_sign": {"agree": 4, "disagree": 0}, "on_each_pair's_order": {"agree": 6, "disagree": 0}}, "HISS against HSE06": {"on_each_member's_sign": {"agree": 4, "disagree": 0}, "on_each_pair's_order": {"agree": 6, "disagree": 0}, "mean_difference": 0.238, "mean_absolute_difference_as_percent_of_the_mean_size": 22.7, "mean_absolute_difference_in_changes_between_members_as_percent_of_their_mean_size": 9.8}, "DD-r²SCAN against HSE06": {"on_each_member's_sign": {"disagree": 0}, "on_each_pair's_order": {"disagree": 0}, "mean_difference": 0.147, "mean_absolute_difference_as_percent_of_the_mean_size": 11.4, "mean_absolute_difference_in_changes_between_members_as_percent_of_their_mean_size": 3.5}, "r²SCAN against HSE06": {"on_each_member's_sign": {"disagree": 0}, "on_each_pair's_order": {"disagree": 0}, "mean_difference": -0.297, "mean_absolute_difference_as_percent_of_the_mean_size": 23.0, "mean_absolute_difference_in_changes_between_members_as_percent_of_their_mean_size": 4.9}}}, {"quantity": "the mean of the two charges' relaxation energies, in eV", "methods_and_checks": ["DFT, in supercells of 120 to 224 sites, with the screened hybrid HSE06, r²SCAN with 1/ε∞ of exact exchange (DD-r²SCAN), the middle-range hybrid HISS and plain r²SCAN. Each has its own band edges and its own curves, along the line between the two charges' minima. A small v is a vacancy. These missed their lab check: 20 in HSE06, mostly in GaN, were too large by 0.17 eV on average (53% of their mean), as an offset and not a factor, though changes within a host were good to 28%."], "members": [{"member": "(+1/0)", "note": "It lies on the quasi-cubic site of Si and the quasi-cubic site of Si. Its own record has further notes.", "HSE06": 1.33, "HISS": 1.56}, {"member": "(0/-1)", "note": "It lies on the quasi-cubic site of Si and the quasi-cubic site of Si. Its own record has further notes.", "DD-r²SCAN": 0.31, "HISS": 0.39, "r²SCAN": 0.21}, {"member": "(-1/-2)", "note": "It lies on the quasi-cubic site of Si and the quasi-cubic site of Si. Its own record has further notes.", "HSE06": 0.34, "DD-r²SCAN": 0.36, "HISS": 0.45, "r²SCAN": 0.24}, {"member": "(-2/-3)", "note": "It lies on the quasi-cubic site of Si and the quasi-cubic site of Si. Its own record has further notes.", "HSE06": 0.42, "DD-r²SCAN": 0.44, "HISS": 0.49, "r²SCAN": 0.38}]}, {"quantity": "the classical barrier to capturing an electron, in eV, where the level is in the gap and the curves give one under 2.5", "methods_and_checks": ["DFT, in supercells of 120 to 224 sites, with the screened hybrid HSE06, r²SCAN with 1/ε∞ of exact exchange (DD-r²SCAN), the middle-range hybrid HISS and plain r²SCAN. Each has its own band edges and its own curves, along the line between the two charges' minima. A small v is a vacancy. These missed their lab check: half of 16 in HSE06 were 0.12 to 2.3 eV where the measured activation energy is under 0.09, so a high one doesn't show that the real capture is slow."], "members": [{"member": "(+1/0)", "note": "It lies on the quasi-cubic site of Si and the quasi-cubic site of Si. Its own record has further notes. HSE06's rests on an extended curve."}, {"member": "(0/-1)", "note": "It lies on the quasi-cubic site of Si and the quasi-cubic site of Si. Its own record has further notes. HSE06's is over 2.5."}, {"member": "(-1/-2)", "note": "It lies on the quasi-cubic site of Si and the quasi-cubic site of Si. Its own record has further notes. HSE06's, DD-r²SCAN's, HISS's and r²SCAN's rest on an extended curve."}, {"member": "(-2/-3)", "note": "It lies on the quasi-cubic site of Si and the quasi-cubic site of Si. Its own record has further notes."}]}, {"quantity": "the classical barrier to capturing a hole, in eV, where the level is in the gap and the curves give one under 2.5", "methods_and_checks": ["DFT, in supercells of 120 to 224 sites, with the screened hybrid HSE06, r²SCAN with 1/ε∞ of exact exchange (DD-r²SCAN), the middle-range hybrid HISS and plain r²SCAN. Each has its own band edges and its own curves, along the line between the two charges' minima. A small v is a vacancy. These missed their lab check: half of 16 in HSE06 were 0.12 to 2.3 eV where the measured activation energy is under 0.09, so a high one doesn't show that the real capture is slow."], "members": [{"member": "(+1/0)", "note": "It lies on the quasi-cubic site of Si and the quasi-cubic site of Si. Its own record has further notes. HISS's rests on an extended curve.", "HSE06": 0.06}, {"member": "(0/-1)", "note": "It lies on the quasi-cubic site of Si and the quasi-cubic site of Si. Its own record has further notes. r²SCAN's rests on an extended curve.", "r²SCAN": 0.07}, {"member": "(-1/-2)", "note": "It lies on the quasi-cubic site of Si and the quasi-cubic site of Si. Its own record has further notes. HSE06's, DD-r²SCAN's, HISS's and r²SCAN's rest on an extended curve."}, {"member": "(-2/-3)", "note": "It lies on the quasi-cubic site of Si and the quasi-cubic site of Si. Its own record has further notes. HSE06's is over 2.5."}]}]}